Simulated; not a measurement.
{"formula": "La3Rh6Bi5", "space_group": "Pmmn", "property": "electric field gradients and quadrupole couplings", "method": {"name": "r²SCAN", "program": "dft", "known_error": "In our tests on 74 crystals, 83 quadrupole couplings of various elements lay typically 10% from the measured ones, and within 25% four times in five, though small ones can be far off."}, "notes": ["The gradients are for atoms at rest. Vzz is the tensor's principal value of largest size. A coupling is the size of eQVzz/h, for the isotope's tabulated quadrupole moment Q (Stone, IAEA, INDC(NDS)-0833, 2021, and for Bi arXiv:2503.19488). A site's number counts its element's sites in the structure's order. The gradients are calculated with harder PAW data than usual, which can change the gradients at elements other than Bi by about a tenth.", "Spin–orbit coupling is left out, which can move the gradients at and beside Bi. In our tests it moved some heavy elements' by next to nothing, and Bi's in Bi₂Se₃ by over half."], "values": {"sites": {"La1": {"Vzz_1e21_V_per_m2": -2.45, "asymmetry": 0.25, "isotope": "139La", "quadrupole_coupling_size_MHz": 12.2, "highest_NQR_line_MHz": 2.6}, "La2": {"Vzz_1e21_V_per_m2": 5.07, "asymmetry": 0.24, "isotope": "139La", "quadrupole_coupling_size_MHz": 25.2, "highest_NQR_line_MHz": 5.37}, "Rh1": {"Vzz_1e21_V_per_m2": 1.12, "asymmetry": 0.42}, "Rh2": {"Vzz_1e21_V_per_m2": -1.4, "asymmetry": 0.68}, "Rh3": {"Vzz_1e21_V_per_m2": 0.72, "asymmetry": 0.48}, "Rh4": {"Vzz_1e21_V_per_m2": -3.11, "asymmetry": 0.46}, "Bi1": {"Vzz_1e21_V_per_m2": -6.02, "asymmetry": 0.5, "Vzz_axis": "along b", "isotope": "209Bi", "quadrupole_coupling_size_MHz": 61.4, "highest_NQR_line_MHz": 10.0}, "Bi2": {"Vzz_1e21_V_per_m2": 35.6, "asymmetry": 0.33, "Vzz_axis": "at 52° to its shortest bond (to Rh)", "isotope": "209Bi", "quadrupole_coupling_size_MHz": 363, "highest_NQR_line_MHz": 59.9}, "Bi3": {"Vzz_1e21_V_per_m2": -12.7, "asymmetry": 0.78, "Vzz_axis": "towards a neighbouring Rh", "isotope": "209Bi", "quadrupole_coupling_size_MHz": 129, "highest_NQR_line_MHz": 20.5}}}, "structure": {"origin_choice": 2, "cell": {"a": 4.376, "b": 13.207, "c": 11.21}, "sites": [["La", "2a", 0.25, 0.25, 0.2654], ["La", "4e", 0.25, 0.5706, 0.2637], ["Rh", "2b", 0.25, 0.75, 0.0126], ["Rh", "2b", 0.25, 0.75, 0.51], ["Rh", "4e", 0.25, 0.0885, 0.9935], ["Rh", "4e", 0.25, 0.5684, 0.6351], ["Bi", "2a", 0.25, 0.25, 0.8426], ["Bi", "4e", 0.25, 0.1182, 0.5155], ["Bi", "4e", 0.25, 0.5869, 0.8711]], "relaxed_in": "r²SCAN", "starting_structure": "a calculated one from the Alexandria database"}, "ground_state": {"method": "r²SCAN", "program": "dft", "energy_above_hull_meV_per_atom": 23, "magnetic_order": "none"}, "notes_on_the_results": {"notes": ["By Löwdin's projections, Bi1's p orbital along the axis of Vzz holds 1.15 electrons, and the two across it 1.14 each on average; Bi2's p orbital along the axis of Vzz holds 1.05 electrons, and the two across it 1.17 each on average; Bi3's p orbital along the axis of Vzz holds 1.11 electrons, and the two across it 1.11 each on average. These counts move charge from anions to cations, so they compare only between sites with like neighbours, and to about 0.03 electron. In our tests an imbalance of under 0.2 electron followed the gradient poorly.", "At La1, La2, Rh1, Rh2, Rh3 and Rh4, a coarser mesh of k-points may change the gradient by up to a quarter, or by 0.04 × 10²¹ V/m² where it is small."]}, "run_times": {"this_property": ["r²SCAN single point with electric field gradients, 2 runs (28 atoms, 800 eV cutoff): 3.2 min (84 k-points) and 3.5 min (162 k-points) on 16 vCPUs (Intel Xeon).", "r²SCAN single point (28 atoms, 144 k-points): 1.9 min on 16 vCPUs (Intel Xeon).", "Together these used 2.3 vCPU-hours."]}}